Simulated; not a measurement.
{"formula": "La8Co3Ir", "space_group": "Cm", "property": "Mössbauer parameters", "of": {"nucleus": "193Ir"}, "method": {"name": "r²SCAN", "program": "dft", "known_error": "These runs use's own PAW data, which differ from the ground state's."}, "notes": ["Spin–orbit coupling is left out, which can move the gradients at and beside Ir. In our tests it moved some heavy elements' by next to nothing, and Bi's in Bi₂Se₃ by over half.", "The remaining notes are on the crystal's structure and ground state.", "r²SCAN puts the magnetic metals Cr, Fe and Co too low in energy beside many of their compounds, so one that has been made can seem unstable, most of all where that element is among its competing phases."], "values": {"sites": {"Ir": {"isomer_shift_mm_per_s": 3.75, "quadrupole_splitting_mm_per_s": 1.43, "Vzz_1e21_V_per_m2": 9.21, "asymmetry": 0.18, "Vzz_axis": "along b (towards a neighbouring La)"}}}, "structure": {"cell": {"a": 16.863, "b": 5.615, "c": 8.975, "beta": 108.25}, "sites": [["La", "2a", 0, 0, 0], ["La", "2a", 0.1005, 0, 0.6708], ["La", "2a", 0.2051, 0, 0.3636], ["La", "2a", 0.306, 0, 0.0082], ["La", "2a", 0.4304, 0, 0.6865], ["La", "2a", 0.5381, 0, 0.318], ["La", "2a", 0.7766, 0, 0.7061], ["La", "2a", 0.8853, 0, 0.3492], ["Co", "2a", 0.056, 0, 0.3196], ["Co", "2a", 0.2605, 0, 0.7195], ["Co", "2a", 0.952, 0, 0.7209], ["Ir", "2a", 0.3676, 0, 0.3311]], "relaxed_in": "r²SCAN", "starting_structure": "a calculated one from the Alexandria database"}, "ground_state": {"method": "r²SCAN", "program": "dft", "energy_above_hull_meV_per_atom": 146, "magnetic_order": "none"}, "notes_on_the_results": {"notes": ["The parameters are for atoms at rest. Velocities are for the γ ray of 73 keV. The splitting has the sign of eQVzz, for the ground level's tabulated quadrupole moment Q of +751 mb (Stone, IAEA, INDC(NDS)-0833, 2021).", "By Löwdin's projections in the DFT code, Ir's d orbitals hold 8.08 electrons, and dxy + dx²−y² − (dxz + dyz)/2 − dz² is −0.02, with z along the axis of Vzz. These counts move charge from anions to cations, so they compare only between sites with like neighbours, and to about 0.03 electron. A positive imbalance makes Vzz more positive, but uneven p orbitals, which aren't counted, often outweigh it.", "The isomer shift is against Ir metal, from the density at the nucleus by a straight line that is fitted to the measured shifts of 7 sites. So few sites make the known error itself unsure, and five of them are complex ions, which we calculated in salts of our own choice."]}, "run_times": {"this_property": ["r²SCAN single point with electric field gradients (12 atoms, 525 k-points): 2.3 min on 16 vCPUs (Intel Xeon).", "r²SCAN single point with electric field gradients on a coarser k-mesh as a check (12 atoms, 225 k-points): 3.0 min on 4 vCPUs (Intel Xeon).", "r²SCAN single point (12 atoms, 225 k-points): 1.9 min on 16 vCPUs (Intel Xeon).", "Together these used 79 vCPU-minutes."]}}